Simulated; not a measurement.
{"material": "amorphous SiO₂/largely crystalline HfO₂ with an oxide layer of 50% Mo and 50% Pr", "family": "dipole layers between amorphous silica and largely crystalline hafnia", "design": {"dopant": "Pr", "codopant": "Mo", "share": 50}, "added_cations_1e14_per_cm2": {"Mo": 3.63, "Pr": 3.63}, "method": "Learned potentials made this structure. NEP89 quenched the two films, and PET-MAD relaxed them, and then, with every mass set to 25 u, melted the middle of the stack at 5000 K, held it at 3200 K for 4.5 ps, cooled it to 1400 K in 9 ps and then to 100 K, and relaxed it. r²SCAN in our DFT code at 500 eV (PAW, Γ point, dipole correction) then relaxed it for up to 12 steps, towards 0.12 eV/Å. Atoms tagged 0 stayed where the potentials put them, and those tagged 2 moved as one body. The undoped stacks' and crystalline oxides' values were calculated beforehand in our DFT code, with the same PAW files. A threshold shift is the vacuum step of a blank, which is the same stack with a layer of HfO₂, less this stack's. The learned potential is poor for open 4f shells, so it melted La in place of Pr, and only the DFT relaxation tells the two apart. There Pr is trivalent, with its 4f electrons held in the core, so their levels are left out of the gap.", "check_against_measurements": "This method missed its check: for six elements, differences between mean shifts were 0.32 V off, where 0.25 was allowed and predicting no change gives 0.44. That supports a large change's direction, and not its size. The other quantities are unchecked. No measured shift was compared for Mo. No measured shift was compared for Pr.", "limits": "There is no silicon channel, gate metal or fixed charge, and the layer was put at the interface by hand. The potentials have no explicit long-range electrostatics. PET-MAD's energies favour large dipoles more than r²SCAN's do, so it probably exaggerates differences between layers. The slab's free faces can set its gap. The melt's height is fixed by an assumed volume for each oxide, which the added thickness mostly repeats.", "note": "This is one small glass. Its step scatters from glass to glass by 0.6 to 1.2 V, depending on the layer, so only the mean of many is a prediction. A state's shares are as our DFT code divides it among the atoms, and another division would give other shares.", "caution": "Some of these results are doubtful; see the notes after them.", "zero_of_the_shifts": "The blank only adds HfO₂ to HfO₂, which should shift nothing, yet its vacuum step lies 0.26 ± 0.05 V from that of the stack with no layer, for an unknown cause. So the zero of these shifts is unsure by about that much, and those from the blank were mostly more negative than the measured ones.", "threshold_shift_of_all_cells_V": {"mean": -0.447, "standard_error": 0.077, "cells": 127, "mean_from_the_stack_with_no_layer": -0.185}, "r2SCAN": {"vacuum_step_hafnia_less_silica_eV": -0.799, "slab_gap_eV": 2.024, "highest_filled_state_shares": {"Si": 0.0, "O": 0.94, "Hf": 0.05, "Pr": 0.01, "Mo": 0.0}, "lowest_empty_state_shares": {"Si": 0.01, "O": 0.35, "Hf": 0.02, "Pr": 0.01, "Mo": 0.62}, "threshold_shift_V": -1.113, "largest_force_left_eV_per_angstrom": 0.115, "dopants": {"Mo": {"effective_coordination_number": 4.38, "oxygen_bond_angstrom": 1.819, "share_of_its_oxygens_on_Si": 0.32, "share_of_its_oxygens_on_Hf": 0.42}, "Pr": {"effective_coordination_number": 5.91, "oxygen_bond_angstrom": 2.435, "share_of_its_oxygens_on_Si": 0.35, "share_of_its_oxygens_on_Hf": 0.5}}, "Si_O_Si_bridges": 41, "oxygens_on_one_Si": 14, "O_O_bonds": 0}, "structure_from_the_learned_potentials": {"cell_angstrom": [10.5, 10.5, 30.0], "elements": "Si Si O O O O Si Si O Si Si Si O O Si O O O O O Si Si Si O Si Si O O Si Si O Si O O O O O Si Si O O O O O O O O O O O Si O Si O O O Si O O O Si O O O O O O O O Si Si O O O O O O O O Hf Hf O Hf Hf O O Hf O O Hf Hf O O O Hf O O O O O O O Hf O O Hf Hf Hf Hf O O Hf Hf O O O Hf Hf O O O O O O Hf O O Hf Hf O O O O Hf O O Hf O O O Hf O Hf O O O O O O Pr O O Pr O O O Mo O Mo O O Pr Mo O O O O O Mo Pr", "tags": "01010001011101111101010101100000111011110001101110110101101000011001101012222211222222211221121212121111111222211221222111212212121221111122111111111111111111111111111111", "positions_angstrom": [[0.085, 1.847, 6.231], [1.112, 8.232, 9.274], [5.733, 1.923, 8.893], [3.529, 5.491, 11.153], [9.48, 2.924, 5.599], [9.494, 8.159, 6.171], [8.336, 3.964, 6.226], [1.002, 10.143, 11.678], [6.788, 7.422, 5.941], [3.245, 3.88, 11.289], [6.831, 1.987, 10.078], [4.39, 7.974, 13.855], [6.843, 3.628, 5.652], [3.002, 7.42, 14.509], [4.627, 6.698, 11.063], [3.964, 3.087, 12.527], [6.054, 5.992, 11.325], [10.372, 9.083, 12.251], [8.656, 5.58, 6.122], [6.957, 9.658, 14.663], [0.212, 9.227, 6.522], [0.287, 2.761, 11.326], [4.4, 2.756, 8.498], [1.672, 3.568, 11.454], [8.275, 7.118, 6.603], [8.808, 7.106, 9.689], [1.601, 9.271, 10.422], [4.267, 8.167, 5.159], [3.259, 9.254, 5.91], [3.869, 7.798, 8.278], [1.657, 8.867, 5.798], [5.261, 3.991, 5.913], [8.879, 3.73, 15.148], [8.412, 5.68, 10.334], [8.284, 7.768, 13.379], [4.216, 2.88, 5.288], [4.341, 7.803, 12.23], [8.666, 3.538, 13.546], [4.448, 7.029, 18.538], [3.678, 3.222, 9.857], [1.594, 2.156, 5.682], [10.28, 0.24, 6.035], [2.362, 7.375, 8.706], [4.665, 7.614, 9.702], [4.391, 1.45, 18.359], [8.092, 7.309, 8.223], [8.285, 1.655, 9.4], [2.155, 10.367, 12.766], [6.889, 3.547, 10.615], [3.715, 9.208, 7.48], [7.292, 4.958, 11.256], [8.317, 8.267, 10.723], [5.203, 6.975, 5.838], [8.104, 10.198, 12.55], [8.313, 3.641, 7.807], [9.957, 3.132, 12.678], [8.78, 8.778, 12.184], [0.012, 2.103, 7.832], [10.432, 7.184, 9.656], [4.516, 6.73, 7.278], [3.172, 1.799, 5.959], [5.078, 5.465, 5.213], [3.427, 1.845, 7.57], [1.016, 7.29, 16.09], [10.061, 3.372, 10.002], [3.462, 0.288, 5.402], [4.916, 3.97, 7.525], [7.75, 2.141, 13.606], [6.269, 1.033, 11.219], [9.313, 2.744, 8.7], [7.231, 8.029, 14.611], [0.502, 9.185, 8.14], [0.416, 9.255, 20.967], [4.327, 4.318, 23.028], [1.851, 2.563, 24.786], [4.66, 6.068, 24.84], [9.91, 2.56, 24.84], [1.851, 6.065, 24.786], [1.503, 4.816, 16.437], [9.248, 4.149, 20.056], [3.217, 9.564, 23.313], [7.1, 9.566, 24.784], [5.805, 7.814, 24.414], [0.553, 4.31, 24.415], [4.327, 0.816, 23.029], [1.799, 7.815, 22.827], [0.552, 7.811, 24.414], [9.41, 2.913, 17.777], [8.1, 9.456, 21.196], [0.556, 0.811, 24.415], [8.468, 9.564, 23.312], [0.407, 2.888, 20.874], [7.466, 4.06, 18.842], [9.58, 0.812, 23.028], [4.041, 0.969, 20.3], [7.05, 7.811, 22.827], [5.352, 5.66, 18.409], [1.851, 9.563, 24.786], [7.271, 7.432, 19.739], [7.101, 6.066, 24.787], [8.331, 2.68, 21.166], [0.427, 0.366, 16.916], [5.289, 3.443, 18.614], [9.139, 8.759, 18.418], [4.107, 3.372, 16.45], [2.258, 7.904, 20.638], [2.087, 4.13, 20.63], [3.216, 6.067, 23.313], [5.802, 0.814, 24.415], [4.659, 9.564, 24.84], [7.097, 2.563, 24.784], [7.305, 6.77, 17.747], [9.36, 7.975, 20.246], [9.91, 6.062, 24.837], [1.8, 4.314, 22.83], [5.404, 8.041, 17.642], [8.466, 2.561, 23.314], [8.467, 6.062, 23.312], [4.657, 2.567, 24.841], [4.342, 9.53, 14.248], [3.128, 2.475, 21.295], [0.662, 7.272, 19.601], [9.577, 4.31, 23.029], [5.665, 10.226, 20.633], [3.217, 2.566, 23.312], [7.049, 0.813, 22.828], [2.053, 0.846, 19.524], [5.802, 4.315, 24.416], [9.187, 0.149, 17.891], [7.047, 4.315, 22.83], [9.062, 5.934, 21.025], [1.8, 0.816, 22.828], [9.578, 7.813, 23.026], [6.143, 8.365, 21.006], [6.569, 2.579, 16.901], [2.712, 6.018, 21.212], [7.394, 0.986, 20.467], [7.235, 0.497, 18.54], [4.328, 7.816, 23.026], [9.91, 9.561, 24.839], [0.681, 0.804, 20.914], [0.7, 4.622, 19.196], [0.727, 6.203, 17.907], [4.488, 7.622, 20.102], [5.792, 7.307, 14.356], [5.025, 1.808, 14.491], [3.395, 3.821, 19.121], [8.2, 0.723, 16.058], [5.729, 2.324, 20.258], [5.432, 10.49, 16.7], [10.03, 0.392, 14.237], [3.161, 9.654, 21.211], [2.075, 1.976, 17.472], [3.32, 4.89, 14.372], [9.508, 0.798, 19.764], [7.176, 5.158, 16.524], [8.004, 3.596, 16.891], [2.268, 2.223, 14.844], [3.762, 3.086, 14.731], [0.443, 1.127, 11.22], [9.237, 6.038, 18.088], [4.497, 0.595, 12.457], [8.327, 0.54, 14.251], [7.798, 7.705, 16.066], [0.658, 5.657, 13.83], [2.826, 7.005, 18.385], [3.172, 0.107, 16.497], [7.834, 4.689, 12.782], [1.811, 5.932, 15.018], [1.73, 9.679, 15.17]]}, "structure_after_r2SCAN": {"cell_angstrom": [10.5, 10.5, 30.0], "elements": "Si Si O O O O Si Si O Si Si Si O O Si O O O O O Si Si Si O Si Si O O Si Si O Si O O O O O Si Si O O O O O O O O O O O Si O Si O O O Si O O O Si O O O O O O O O Si Si O O O O O O O O Hf Hf O Hf Hf O O Hf O O Hf Hf O O O Hf O O O O O O O Hf O O Hf Hf Hf Hf O O Hf Hf O O O Hf Hf O O O O O O Hf O O Hf Hf O O O O Hf O O Hf O O O Hf O Hf O O O O O O Pr O O Pr O O O Mo O Mo O O Pr Mo O O O O O Mo Pr", "tags": "01010001011101111101010101100000111011110001101110110101101000011001101012222211222222211221121212121111111222211221222111212212121221111122111111111111111111111111111111", "positions_angstrom": [[0.085, 1.847, 6.231], [1.131, 8.252, 9.278], [5.733, 1.923, 8.893], [3.486, 5.662, 11.0], [9.48, 2.924, 5.599], [9.494, 8.159, 6.171], [8.336, 3.964, 6.226], [1.053, 10.23, 11.597], [6.788, 7.422, 5.941], [3.251, 4.069, 11.187], [6.831, 2.019, 10.082], [4.515, 8.25, 13.787], [6.843, 3.628, 5.652], [3.123, 7.832, 14.539], [4.646, 6.814, 11.03], [4.054, 3.408, 12.44], [6.03, 6.033, 11.282], [10.41, 9.188, 12.138], [8.656, 5.58, 6.122], [7.161, 9.837, 14.706], [0.212, 9.227, 6.522], [0.341, 2.846, 11.246], [4.4, 2.756, 8.498], [1.712, 3.669, 11.391], [8.275, 7.118, 6.603], [8.82, 7.15, 9.68], [1.669, 9.328, 10.372], [4.267, 8.167, 5.159], [3.259, 9.254, 5.91], [3.869, 7.798, 8.278], [1.657, 8.867, 5.798], [5.261, 3.991, 5.913], [9.025, 3.904, 15.004], [8.403, 5.718, 10.276], [8.368, 7.91, 13.346], [4.216, 2.88, 5.288], [4.369, 7.89, 12.204], [8.731, 3.672, 13.424], [4.457, 7.555, 18.241], [3.69, 3.273, 9.836], [1.594, 2.156, 5.682], [10.28, 0.24, 6.035], [2.362, 7.375, 8.706], [4.706, 7.715, 9.669], [4.466, 1.86, 18.12], [8.092, 7.309, 8.223], [8.294, 1.677, 9.429], [2.186, 10.487, 12.702], [6.882, 3.59, 10.589], [3.715, 9.208, 7.48], [7.28, 5.02, 11.197], [8.32, 8.324, 10.689], [5.203, 6.975, 5.838], [8.152, 10.315, 12.461], [8.313, 3.641, 7.807], [10.028, 3.24, 12.591], [8.816, 8.887, 12.119], [0.012, 2.103, 7.832], [10.446, 7.217, 9.676], [4.516, 6.73, 7.278], [3.172, 1.799, 5.959], [5.078, 5.465, 5.213], [3.427, 1.845, 7.57], [1.007, 7.704, 15.863], [10.084, 3.444, 9.944], [3.462, 0.288, 5.402], [4.916, 3.97, 7.525], [7.797, 2.306, 13.452], [6.267, 1.071, 11.218], [9.313, 2.744, 8.7], [7.349, 8.193, 14.597], [0.502, 9.185, 8.14], [0.538, 9.715, 20.688], [4.434, 4.794, 22.742], [1.957, 3.039, 24.499], [4.766, 6.544, 24.553], [10.016, 3.037, 24.554], [1.958, 6.541, 24.5], [1.553, 5.26, 16.279], [9.346, 4.617, 19.73], [3.324, 10.041, 23.026], [7.206, 10.042, 24.498], [5.911, 8.29, 24.128], [0.66, 4.786, 24.129], [4.434, 1.292, 22.742], [1.906, 8.292, 22.541], [0.659, 8.287, 24.128], [9.319, 3.397, 17.788], [8.19, 9.913, 20.926], [0.662, 1.287, 24.129], [8.574, 10.04, 23.026], [0.492, 3.354, 20.615], [7.388, 4.752, 18.5], [9.686, 1.288, 22.741], [4.118, 1.416, 20.064], [7.156, 8.287, 22.541], [5.265, 6.122, 18.127], [1.957, 10.039, 24.499], [7.364, 7.938, 19.408], [7.208, 6.542, 24.501], [8.402, 3.171, 20.841], [0.519, 0.834, 16.707], [5.305, 3.879, 18.339], [9.511, 9.165, 18.178], [4.223, 3.837, 16.272], [2.346, 8.362, 20.364], [2.165, 4.599, 20.362], [3.323, 6.543, 23.026], [5.909, 1.29, 24.129], [4.766, 10.04, 24.553], [7.204, 3.039, 24.498], [7.289, 6.855, 17.639], [9.461, 8.415, 20.021], [10.017, 6.538, 24.551], [1.906, 4.79, 22.543], [5.404, 8.505, 17.318], [8.573, 3.037, 23.027], [8.574, 6.538, 23.026], [4.764, 3.044, 24.554], [4.594, 9.829, 14.055], [3.236, 2.957, 21.018], [0.727, 7.58, 19.499], [9.684, 4.786, 22.742], [5.752, 10.683, 20.408], [3.324, 3.042, 23.026], [7.156, 1.289, 22.542], [2.135, 1.303, 19.29], [5.909, 4.791, 24.13], [9.311, 0.534, 17.693], [7.154, 4.792, 22.543], [9.086, 6.4, 20.772], [1.906, 1.292, 22.541], [9.685, 8.289, 22.739], [6.239, 8.827, 20.721], [6.611, 2.872, 16.768], [2.863, 6.478, 20.927], [7.482, 1.436, 20.207], [7.332, 0.779, 18.326], [4.435, 8.292, 22.74], [10.016, 10.038, 24.553], [0.758, 1.272, 20.664], [0.8, 5.068, 18.923], [0.744, 6.698, 17.7], [4.579, 8.123, 19.804], [5.88, 7.543, 14.319], [5.089, 2.157, 14.395], [3.416, 4.221, 18.831], [8.323, 1.136, 15.888], [5.826, 2.774, 19.962], [5.534, 10.85, 16.51], [10.113, 0.505, 14.099], [3.257, 10.121, 20.94], [2.232, 2.382, 17.231], [3.392, 5.312, 14.186], [9.586, 1.243, 19.541], [7.158, 5.385, 16.13], [8.017, 3.912, 16.635], [2.365, 2.675, 14.665], [3.878, 3.501, 14.559], [0.52, 1.219, 11.116], [9.285, 6.361, 17.962], [4.431, 0.947, 12.438], [8.413, 0.714, 14.118], [7.937, 7.815, 16.022], [0.774, 6.042, 13.615], [2.827, 7.579, 18.149], [3.267, 0.518, 16.26], [7.87, 4.82, 12.707], [1.89, 6.32, 14.84], [1.736, 9.98, 15.095]]}, "notes_on_the_results": {"known_limit": "Where our DFT code holds a lanthanide's 4f shell in the core, it uses pslibrary's PAW files with an added f projector. That projector was set by agreement with VASP, so a repeat in VASP isn't wholly independent. "}, "run_times": ["melt and quench of 2 cells with the learned potential PET-MAD, 64 runs (170 atoms): 4,188 to 8,327 s each on 4 vCPUs (AMD EPYC).", "r²SCAN relaxation in our DFT code, 128 runs (170 atoms): 178 to 1,289 s each on 16 vCPUs (AMD EPYC, Intel Xeon).", "HSE06 single point in our DFT code, 4 runs (170 atoms): 519 to 1,327 s each on 16 vCPUs (AMD EPYC, Intel Xeon)."]}